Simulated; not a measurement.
{"formula": "Ge3Sb2O9", "space_group": "P6_3/m", "property": "point defect", "of": {"defect": "As on Ge's site"}, "method": {"name": "r²SCAN+rVV10 supercell at one k-point, searched from several starting structures in PBEsol, corrected for its size, and set against HSE06's band edges", "program": "VASP 6.6.1, with our DFT code for the band edges and the permittivity, and pydefect 0.10.1 for the correction"}, "notes": ["Charges from +1 to −1 were calculated, in a supercell of 84 atoms whose images lie 9.5 Å apart. There, at one mean-value k-point, away from Γ, VASP relaxed eleven defect structures with PBEsol, and then, with r²SCAN+rVV10, the best at each charge that the defect held. A relaxation stops, often at its first step in the second functional, once it is predicted to gain under 4 meV more in the first or 8 meV in the second, and that gain is counted. One that runs out of steps may have up to 50 meV left. The size correction (after Kumagai and Oba) uses a static permittivity of 6.8 to 9.0 by axis.", "Only the nearest neighbours are listed, so longer bonds may be left out.", "The remaining notes are on the crystal's structure and ground state.", "The gap in r²SCAN+rVV10 is typically 20 to 30% too narrow, by our tests."], "caution": "Some of these results are doubtful; see the notes after them.", "values": {"stable_charges": null, "transition_levels": null, "formation_energy_with_fermi_level_at_valence_band_top_eV": null, "formation_energy_with_fermi_level_in_mid_gap_eV": null}, "structure": {"cell": {"a": 7.061, "c": 9.54}, "sites": [["Ge", "6h", 0.0815, 0.29, 0.25], ["Sb", "4f", "1/3", "2/3", 0.5184], ["O", "6h", 0.2649, 0.1917, 0.25], ["O", "12i", 0.0976, 0.433, 0.0985]], "relaxed_in": "r²SCAN+rVV10", "starting_structure": "a measured one from the Crystallography Open Database"}, "ground_state": {"method": "r²SCAN+rVV10", "program": "our DFT code", "energy_above_hull_meV_per_atom": 54, "magnetic_order": "none"}, "notes_on_the_results": {"notes": ["The band edges are HSE06's, by our DFT code, 4.5 eV apart. Aligned by the mean electrostatic potential, HSE06's valence-band top lies 0.50 eV below r²SCAN+rVV10's, and its conduction-band bottom 0.37 eV above r²SCAN+rVV10's, whose gap is 3.60 eV with the supercell's settings. These values leave out spin–orbit coupling, which narrows the ground state's gap by 0.02 eV. Unless it is said below, a deep level stays put while those edges move, so its depth changes by that edge's shift.", "The defect's levels aren't settled, since at a charge of −1 the whole cell rearranged. Started from the same rearrangement, the perfect supercell gains nothing that matters in PBEsol, so the rearrangement is the defect's own, and reaches too far for this cell.", "The study goes on without counting those runs of the defect, so none of the numbers below is settled. As the Fermi level rises through the gap, the defect's charge goes from +1 to −1. (+1/−1) lies 2.68 eV above the valence-band top and 1.79 eV below the conduction-band bottom. It takes more than one electron at once (negative U), and there the charge 0 lies 0.22 eV higher. A missing state could only deepen the donor level.", "At a charge of +1, it has 4 O at 1.69 to 1.72 Å, where Ge had 4 O at 1.73 to 1.76 Å. At a charge of −1, it has 4 O at 1.84 to 2.01 Å, where Ge had 4 O at 1.73 to 1.76 Å, and lies 0.3 Å off the site.", "Formation energy, not settled: 0.92 eV with the Fermi level in mid-gap (−1.32 eV at the valence-band top and −0.43 eV at the conduction-band bottom), under the conditions of growth that favour the defect most, with chemical potentials, counted from the elements at 0 K, of −0.06 eV for As and −1.35 eV for Ge, in equilibrium with solid GeO₂ from the Materials Project, solid Sb₂O₃ from the Materials Project, solid SbO₂ from the Materials Project and solid SbAsO₃ from the Materials Project. Where the energy is below zero, the defect would form until it had moved the Fermi level. These energies put the crystal 54 meV per atom above its competing phases of other formulas, so it is taken as level with them, which narrows the chemical potentials' range or fixes them.", "At a charge of −1 the defect can capture a hole from the valence-band top, which frees 2.46 eV. Its luminescence isn't settled, since its levels aren't, so these numbers are only for information. The atoms then move, by 4.8 amu^½ Å in mass-weighted distance, and give 1.40 eV to phonons, so the emission peaks at 1.06 eV. Of that relaxation, 0.28 eV is the correction for the cell's size, mostly for the ions' polarisation beyond it. The motion and its forces are only those within the cell. By the forces that set off that motion, the phonons' mean energy is 58 meV, and so the Huang–Rhys factor is 24. That makes the band 0.67 eV wide at half its height in the cold, and 0.75 eV at 300 K. The two states' parabolas cross 0.20 eV up, which is the classical barrier to capture without light. Any error in HSE06's gap passes into these energies. This capture is at the level (0/−1), 2.46 eV above the valence-band top and 2.01 eV below the conduction-band bottom. That isn't among the levels above, since the state at a charge of 0 misses being stable by 0.22 eV where it comes nearest. In that state, with one unpaired electron and 86% of the atoms' spin on one As and three O, it has 4 O at 1.79 to 1.83 Å, where Ge had 4 O at 1.73 to 1.76 Å.", "At a charge of −1 at least one starting structure didn't settle, or rearranged the whole cell, and is left out.", "These further numbers aren't settled. Another state at a charge of −1 isn't counted, since the whole cell rearranged. If it is counted, then by r²SCAN+rVV10's own states, at +1, 0 and −1, (+1/−1) lies 2.17 eV above the valence-band top. The formation energy in mid-gap is then 0.79 eV, under the conditions of growth that favour the defect most."], "on_the_method": {"known_error": "Twenty donors' levels were 0.15 eV from measured ones on average, but the seven deeper than 0.1 eV were 0.4 off and the worst 1.4; formation energies were 0.5 eV off for Schottky and Frenkel pairs, nearly all in halides, and a like calculation of neutral oxygen vacancies was 0.8 eV off."}}, "run_times": {"this_property": ["Our DFT code, r²SCAN single point (28 atoms, 48 k-points): 13 s on 4 vCPUs (AMD EPYC).", "Our DFT code, r²SCAN single point (28 atoms, 108 k-points): 10 s on 16 vCPUs (AMD EPYC).", "Our DFT code, r²SCAN single point with band energies, 3 runs (28 atoms, 48 k-points): from 8 s (bands at 14 k-points) to 14 s (bands at 39 k-points) on 16 vCPUs (AMD EPYC), summing to 31 s.", "Our DFT code, HSE06 single point with band energies (28 atoms, 18 k-points, bands at 1 k-point): 85 s on 16 vCPUs (Intel Xeon).", "Our DFT code, r²SCAN single point with band energies (28 atoms, 48 k-points, bands at 4 k-points): 11 s on 4 vCPUs (AMD EPYC).", "Our DFT code, r²SCAN DFPT Γ-point phonons, permittivity and Born charges with their ground state (28 atoms, 48 k-points, further k-points of its own for the field's response): 7 s on one H100 GPU.", "pydefect, finite-size charge corrections, 12 runs: 2 to 3 s each on 4 vCPUs, summing to 32 s.", "Its runs, timed or not, include those on the perfect crystal, and any on an element, but not those behind its hull of competing phases."]}}